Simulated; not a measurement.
{"formula": "CaIrIn2Al2", "space_group": "Pmma", "property": "plasma frequency and Fermi velocity", "method": {"name": "r²SCAN", "program": "The DFT code and BoltzTraP2 26.3.1", "known_error": "In our tests on 28 metals, its plasma frequencies missed the measured ones by 13% in the median and were mostly too high, most of all in the magnets Fe and FeSn, at 1.7 and 2.6 times the measured."}, "notes": ["BoltzTraP2 interpolated the bands from 385 irreducible k-points. The sums over the Fermi surface are at 300 K, without spin–orbit coupling. The plasma frequency is Drude's, unscreened. All electrons are taken to have one mean free path λ, which isn't calculated. Correlations that make electrons heavier are left out."], "structure": {"cell": {"a": 8.327, "b": 4.146, "c": 7.17}, "sites": [["Ca", "2e", 0.25, 0, 0.3947], ["Ir", "2e", 0.25, 0, 0.8368], ["In", "4j", 0.0501, 0.5, 0.6997], ["Al", "2a", 0, 0, 0], ["Al", "2f", 0.25, 0.5, 0.0469]], "relaxed_in": "r²SCAN", "starting_structure": "a calculated one from the Open Quantum Materials Database"}, "values": {"plasma_frequency_eV": 3.64, "rms_fermi_velocity_1e5_m_per_s": 7.28, "resistivity_times_mean_free_path_1e-16_ohm_m2": 28.3, "lowest_plasma_frequency_eV": 2.88, "highest_plasma_frequency_eV": 4.48, "resistivity_times_mean_free_path_along_best_axis_1e-16_ohm_m2": 19.1, "resistivity_times_mean_free_path_along_worst_axis_1e-16_ohm_m2": 44.7}, "ground_state": {"method": "r²SCAN", "program": "dft", "energy_above_hull_meV_per_atom": 115, "magnetic_order": "none"}, "notes_on_the_results": {"notes": ["The plasma frequency is 4.48 eV along b, 3.38 along c and 2.88 along a, with a root mean square of 3.64. On their own k-mesh, these sums have 0.20 states per eV and atom at the Fermi level.", "The resistivity times λ is 19.1 × 10⁻¹⁶ Ω m² along b, 31.9 along c and 44.7 along a, with a harmonic mean of 28.3."]}, "run_times": {"this_property": ["r²SCAN single point with band energies, 5 runs (12 atoms, 168 k-points): from 14 s (bands at 69 k-points) to 31 s (bands at 320 k-points) on 16 vCPUs (Intel Xeon), summing to 98 s.", "BoltzTraP2, band interpolation and Boltzmann transport, 3 runs (12 atoms): from 4 s (4 bands, 69 irreducible k-points) to 6 s (5 bands, 385 irreducible k-points) on 4 vCPUs (AMD EPYC), summing to 15 s.", "Together these used 27 vCPU-minutes."]}}